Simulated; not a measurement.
{"formula": "KPuO2(CO3)", "space_group": "P6_3/mmc", "property": "electric field gradients and quadrupole couplings", "method": {"name": "r²SCAN+U (U = 1 eV on Pu)", "program": "dft", "known_error": "In our tests on 74 crystals, none a known magnet or with a U, 83 quadrupole couplings lay typically 10% from the measured ones, but small ones can be far off, and in four salts with nearly degenerate d orbitals Fe's Mössbauer splittings were mostly 1.6 to 3 times too large."}, "notes": ["The gradients are for atoms at rest. Vzz is the tensor's principal value of largest size. A coupling is the size of eQVzz/h, for the isotope's tabulated quadrupole moment Q (Stone, IAEA, INDC(NDS)-0833, 2021). A site's number counts its element's sites in the structure's order.", "Spin–orbit coupling is left out, which can move the gradients at and beside Pu. In our tests it moved some heavy elements' by next to nothing, and Bi's in Bi₂Se₃ by over half.", "The gradients are those of the magnetic state, whose order, uneven filling of the orbitals or slight distortion can give a site a gradient or an asymmetry that the structure's symmetry forbids. Where it makes a site's atoms differ, the largest is given. An NQR line leaves out the hyperfine field of that order, which would split it.", "The remaining notes are on the crystal's structure and ground state.", "With spin–orbit coupling a gap in r²SCAN+U is usually too narrow, so it needn't be nearer the real one than the gap without.", "r²SCAN+U can choose the wrong magnetic order, or give one to a crystal that really has none."], "caution": "The crystal's structure or ground state is in some doubt; see the notes after the results.", "structure": {"cell": {"a": 5.097, "c": 9.929}, "sites": [["K", "2a", 0, 0, 0], ["Pu", "2c", "1/3", "2/3", 0.25], ["C", "2d", "1/3", "2/3", 0.75], ["O", "4f", "1/3", "2/3", 0.069], ["O", "6h", 0.8121, 0.6242, 0.25]], "relaxed_in": "r²SCAN+U (U = 1 eV on Pu)", "starting_structure": "a measured one from the Crystallography Open Database"}, "values": {"sites": {"K": {"Vzz_1e21_V_per_m2": 0.33, "asymmetry": 0.0, "Vzz_axis": "along c", "isotope": "39K", "quadrupole_coupling_size_MHz": 0.484, "highest_NQR_line_MHz": 0.242}, "Pu": {"Vzz_1e21_V_per_m2": null}, "C": {"Vzz_1e21_V_per_m2": 2.89, "asymmetry": 0.0}, "O1": {"Vzz_1e21_V_per_m2": 3.2, "asymmetry": 0.0, "isotope": "17O", "quadrupole_coupling_size_MHz": 1.98, "highest_NQR_line_MHz": 0.595}, "O2": {"Vzz_1e21_V_per_m2": 10.4, "asymmetry": 0.45, "isotope": "17O", "quadrupole_coupling_size_MHz": 6.42, "highest_NQR_line_MHz": 1.86}}}, "ground_state": {"method": "r²SCAN+U", "program": "dft", "energy_above_hull_meV_per_atom": 0, "magnetic_order": "antiferromagnetic"}, "notes_on_the_results": {"notes": ["In 10²¹ V/m², Vzz comes out as +85.9 (asymmetry 0.00) at Pu. That isn't given as a value, since the f shell may be partly filled, and this calculation can't be relied on for which of its orbitals are filled.", "The remaining notes are on the crystal's structure and ground state.", "The ground state's moments on plutonium are the spins alone, without the orbital moments that spin–orbit coupling brings. The real moments on plutonium, and their order, may be quite different, or they may vanish.", "The electrons with a U may settle in several states, and this is the lowest that a search found in this cell."]}, "run_times": {"this_property": ["r²SCAN+U single point with electric field gradients (32 atoms, 128 k-points, spin-polarised): 38 s on 16 vCPUs (AMD EPYC)."]}}